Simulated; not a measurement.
{"formula": "BiSbTe3", "space_group": "P2/m", "property": "a dopant's or impurity's charge states, levels and formation energy", "of": {"defect": "Ru on Bi's site"}, "series": ["Guests on Bi's site in BiSbTe3 (P2/m)", "Ru on Bi's site in different crystals"], "results": {"r²SCAN+rVV10": {"method": {"name": "r²SCAN+rVV10 supercell at one k-point, searched from several starting structures in PBEsol, corrected for its size, and set against HSE06's band edges, with the energies of the states that are stable or nearly so from a larger supercell of 100 atoms at four k-points", "program": "VASP 6.6.1 for the supercells and the alignment of the band edges, and our DFT code for the host's permittivities, gap in HSE06 and competing phases, with our own scripts for the search, the relaxations and the size correction", "known_error": "As it's run here, against 33 measured levels of 4d and 5d metals on a site (21 in Si or Ge), this method was 0.18 eV off on average, or 14% of the gap (35% at worst), and mostly too high, where guessing mid-gap is 26% off. Any that it didn't find in the gap (5) count as at its edge. That passed our mark. For impurities of all sorts it missed our pass mark in Ge, since it lacked over a fifth of the levels and it often mistook the change from one guest to another: 29 levels were 24% of the gap off on average, and mostly too high. The tests of the method as it's run here weren't blind: the calculation, and our rules for which values count, were refined after results on those cases had been seen, though nothing was fitted to them. Formation energies were checked only for 8 interstitial 3d metals in Si, and were 0.43 eV (16%) from measured ones on average, and mostly too low.", "formation_energies": "They are VASP's, all raised by 0.01 eV, which is our DFT code's difference from it on single points at a charge of −1, each with its own elements. That is because VASP's PAW files here are lighter."}, "values": {"host_band_gap_in_HSE06_eV": 0.6, "stable_charges": [0, -1], "transition_levels": [{"charges": "0/-1", "rests_on": "a hydrogen-like model with r²SCAN's band mass", "above_valence_band_eV": 0.0, "below_conduction_band_eV": 0.6, "kind": "shallow acceptor"}], "formation_energy_with_fermi_level_at_valence_band_top_eV": {"0": 1.77, "-1": 1.77}, "formation_energy_with_fermi_level_in_mid_gap_eV": 1.47, "growth_for_these_energies": {"favours_the_defect": "most", "chemical_potentials_from_elements_at_0_K_eV": {"Ru": -0.92, "Bi": -0.44}, "in_equilibrium_with": ["solid Sb₂Te₃ from the Materials Project", "solid Bi₂Te₃ from the Materials Project", "solid RuSbTe from our own calculations", "solid RuTe₂ from the Materials Project"]}}, "bader_charges": {"method": "Bader's partition of r²SCAN+rVV10's density in our DFT code, on VASP's structures and spins, in units of e. They are usually much smaller than formal charges.", "by_the_cell's_charge": {"−1": {"guest": 0.08, "atom_that_it_replaces": 0.77, "nearest_neighbours": [{"element": "Te", "count": 6, "mean_charge": -0.39, "in_the_perfect_crystal": -0.5}]}}}, "second_code": {"method": "Our DFT code repeated the stable states in r²SCAN+rVV10 as single points on VASP's structures and spins, with its own PAW files and its own energies of the elements. It then searched each for a lower electronic state, with the spin free and the atoms held. The structures, the band edges, any change in a larger supercell and any hydrogen-like estimate are taken from the first calculation, so those aren't checked.", "formation_energy_from_the_elements_in_mid_gap": {"VASP_eV": 0.97, "dft_eV": 0.98, "difference_as_percent": 1.2}, "search_by_charge": {"−1": "It found no state more than 0.05 eV lower."}}}, "HSE06": {"method": {"name": "HSE06 supercell at one k-point, with the atoms relaxed from where r²SCAN+rVV10 left them after a search in PBEsol, and corrected for its size, with r²SCAN+rVV10's changes of energy in a larger supercell of 100 atoms at four k-points", "program": "Our DFT code, after the semilocal runs in VASP 6.6.1, with our own scripts for the search, the relaxations and the size correction", "known_error": "As it's run here, against 33 measured levels of 4d and 5d metals on a site (21 in Si or Ge), this method was 0.12 eV off on average, or 10% of the gap (32% at worst), and mostly too high, where guessing mid-gap is 26% off. Any that it didn't find in the gap (6) count as at its edge. That passed our mark. For impurities of all sorts it missed our pass mark in Ge, since it lacked over a fifth of the levels and it often mistook the change from one guest to another: 30 levels were 24% of the gap off on average, and mostly too high. The tests of the method as it's run here weren't blind: the calculation, and our rules for which values count, were refined after results on those cases had been seen, though nothing was fitted to them."}, "values": {"host_band_gap_eV": 0.63, "stable_charges": [0, -1], "transition_levels": [{"charges": "0/-1", "above_valence_band_eV": 0.03, "below_conduction_band_eV": 0.6}]}}, "DD-RSH-CAM": {"method": {"name": "DD-RSH-CAM supercell at one k-point, with the atoms relaxed from where r²SCAN+rVV10 left them after a search in PBEsol, and corrected for its size, with r²SCAN+rVV10's changes of energy in a larger supercell of 100 atoms at four k-points", "program": "Our DFT code, after the semilocal runs in VASP 6.6.1, with our own scripts for the search, the relaxations and the size correction", "known_error": "As it's run here, against 31 measured levels of 4d and 5d metals on a site (21 in Si or Ge), this method was 0.17 eV off on average, or 13% of the gap (32% at worst), and mostly too high, where guessing mid-gap is 25% off. Any that it didn't find in the gap (6) count as at its edge. That passed our mark. It gave no value for 2 more. For impurities of all sorts it missed our pass mark in Ge, since it lacked over a fifth of the levels and it often mistook the change from one guest to another: 30 levels were 23% of the gap off on average, and mostly too high. The tests of the method as it's run here weren't blind: the calculation, and our rules for which values count, were refined after results on those cases had been seen, though nothing was fitted to them."}, "values": {"host_band_gap_eV": 0.47, "stable_charges": [0, -1], "transition_levels": [{"charges": "0/-1", "rests_on": "a hydrogen-like model with r²SCAN's band mass", "above_valence_band_eV": 0.0, "below_conduction_band_eV": 0.47, "kind": "shallow acceptor"}]}}}, "agreement": "The functionals r²SCAN+rVV10, HSE06 and DD-RSH-CAM agree that this defect can turn negative (an acceptor level), and that it is stable at a charge of 0 and −1. A level counts here however deep it is, and needn't dope the crystal. The one level that can be compared is (0/−1): r²SCAN+rVV10, HSE06 and DD-RSH-CAM put it 0%, 5% and 0% of the way up their gaps, and differ by 5% of the gap. In r²SCAN+rVV10 and DD-RSH-CAM it is taken as shallow, with a hydrogen-like model's depth. These results aren't independent: the hybrids start from r²SCAN+rVV10's structures and spins, or from each other's, and try no other charge, and r²SCAN+rVV10 takes HSE06's band edges.", "formation_energy_from_the_elements_in_mid_gap": {"about": "The guest comes from its element at 0 K, and any atom that it replaces returns to its own, so no compound limits their chemical potentials. The Fermi level is in the middle of HSE06's gap, and each method has its own lowest charge there. The elements have r²SCAN's structures and magnetic orders in each method, but for weak moments and moves worth under 0.05 eV, and any change that r²SCAN found in a larger supercell is added in each. Unless it's noted otherwise, the r²SCAN and rev-vdW-DF2 values are VASP's, shifted by our DFT code's difference from it on single points in r²SCAN. The HSE06 value comes from the same code and supercells as its levels, with no dispersion forces. The rev-vdW-DF2 value comes from single points in VASP on r²SCAN's structures and spins, at each charge within 0.5 eV of the lowest in r²SCAN. HSE06's and rev-vdW-DF2's formation energies haven't been checked against measurements. HSE06's value rests on elemental Ru, and a hybrid is poorly suited to a metal with partly filled d bands.", "r²SCAN+rVV10": {"program": "VASP, shifted towards our DFT code", "charge": -1, "energy_eV": 0.98}, "HSE06": {"program": "our DFT code", "charge": -1, "energy_eV": 0.35, "by_charge_with_fermi_level_at_valence_band_top_eV": {"0": 0.63, "−1": 0.66}}, "rev-vdW-DF2": {"program": "VASP, shifted towards our DFT code", "charge": -1, "energy_eV": 1.13}, "agreement": {"on_the_sign": "they agree", "spread_eV": 0.78, "spread_as_percent_of_the_mean_size": 95}}, "explaining_quantities": {"about": "These are for the first supercell, and the charges that came out stable, except those whose energy is only an estimate. Each functional relaxes from the last one's structure, and stops once it's predicted to gain under 8 meV more (16 in r²SCAN, after its first step), so distances may be a few hundredths of an Å off its own minimum, or still the last one's. One k-point can split bonds that should be equal, by as much as 6% for a soft centre in a narrow gap, and so a splitting of that size doesn't show a real distortion. A guest's move off its site may be false too. Orbitals are Kohn–Sham ones at the supercell's one k-point, which misses the band edges, and count from that functional's own valence-band top with no correction for the cell's charge, so they aren't transition levels. The nearest atoms needn't all be bonded.", "host_band_edges_on_r²SCAN+rVV10's_structure_with_the_mean_potentials_aligned": {"r²SCAN+rVV10": {"valence_band_top_eV": 0.0, "conduction_band_bottom_eV": 0.44}, "HSE06": {"valence_band_top_eV": -0.16, "conduction_band_bottom_eV": 0.44}}, "host_static_permittivity_in_r²SCAN_principal_values": [27.1, 157.0, 159.9], "r²SCAN+rVV10": {"moments_and_shares": "within VASP's atomic spheres", "nearest_atoms_of_the_replaced_atom_Å": {"Te": [3.05, 3.06, 3.09, 3.22, 3.22, 3.24]}, "by_charge": {"-1": {"nearest_atoms_Å": {"Te": [2.67, 2.69, 2.7, 2.77, 2.77, 2.8]}, "guest_off_its_site_Å": 0.27, "largest_move_of_a_host_atom_Å": 0.58, "the_cell's_moment_μB": 0, "highest_filled_orbital": {"eV": 0.0, "percent_on_the_guest": 38}, "lowest_empty_orbital": {"eV": 0.66, "percent_on_the_guest": 6}}}}, "HSE06": {"moments_and_shares": "Hirshfeld's and Voronoi's, in our DFT code", "nearest_atoms_of_the_replaced_atom_Å": {"Te": [3.04, 3.06, 3.08, 3.21, 3.21, 3.23]}, "by_charge": {"0": {"nearest_atoms_Å": {"Te": [2.67, 2.68, 2.69, 2.74, 2.75, 2.76]}, "guest_off_its_site_Å": 0.28, "largest_move_of_a_host_atom_Å": 0.57, "the_cell's_moment_μB": 1, "moment_on_the_guest_μB": 0.52, "highest_filled_orbital": {"eV": -0.15, "percent_on_the_guest": 4}, "lowest_empty_orbital": {"eV": 0.4, "percent_on_the_guest": 34}}, "-1": {"nearest_atoms_Å": {"Te": [2.66, 2.68, 2.68, 2.74, 2.74, 2.77]}, "guest_off_its_site_Å": 0.31, "largest_move_of_a_host_atom_Å": 0.59, "the_cell's_moment_μB": 0, "highest_filled_orbital": {"eV": -0.06, "percent_on_the_guest": 14}, "lowest_empty_orbital": {"eV": 0.93, "percent_on_the_guest": 2}}}}, "DD-RSH-CAM": {"moments_and_shares": "Hirshfeld's and Voronoi's, in our DFT code", "nearest_atoms_of_the_replaced_atom_Å": {"Te": [3.05, 3.06, 3.09, 3.22, 3.22, 3.24]}, "by_charge": {"-1": {"nearest_atoms_Å": {"Te": [2.67, 2.68, 2.69, 2.75, 2.75, 2.78]}, "guest_off_its_site_Å": 0.31, "largest_move_of_a_host_atom_Å": 0.6, "the_cell's_moment_μB": 0, "highest_filled_orbital": {"eV": -0.13, "percent_on_the_guest": 10}, "lowest_empty_orbital": {"eV": 0.75, "percent_on_the_guest": 2}}}}}, "structure": {"host": {"relaxed_in": "r²SCAN+rVV10", "relaxed_by": "our DFT code", "cell": {"a": 7.526, "b": 4.339, "c": 10.692, "beta": 103.61}, "sites": [["Bi", "2m", 0.3967, 0, 0.1951], ["Sb", "2n", 0.1013, 0.5, 0.8084], ["Te", "1a", 0, 0, 0], ["Te", "1e", 0.5, 0.5, 0], ["Te", "2m", 0.2064, 0, 0.646], ["Te", "2n", 0.2771, 0.5, 0.3604]], "starting_structure": "an ordered model of a disordered alloy, made by putting other elements into a structure from the Materials Project or the Crystallography Open Database and relaxing it with the learned potential PET-OMat"}, "defect_in_r²SCAN+rVV10": {"supercell_vectors_Å": [[-7.526, 8.678, 0.004], [5.016, 4.339, 10.388], [2.51, 8.678, -10.393]], "the_16_nearest_atoms_from_the_guest_by_charge_Å": {"-1": [["Te", 2.18, -0.02, 1.54], ["Te", -1.08, -1.86, 1.61], ["Te", -1.08, 1.85, 1.63], ["Te", 1.15, 1.95, -1.59], ["Te", 1.15, -1.96, -1.59], ["Te", -2.28, -0.01, -1.63], ["Sb", -3.67, 2.15, 0.21], ["Sb", -3.68, -2.14, 0.21], ["Sb", 3.74, 2.15, 0.21], ["Sb", 3.73, -2.17, 0.22], ["Bi", 0.03, -4.32, 0.26], ["Bi", -0.02, 4.33, 0.25], ["Sb", -1.27, 2.17, -3.73], ["Sb", -1.25, -2.18, -3.75], ["Bi", 2.52, -0.01, -3.78], ["Te", -4.88, -0.02, 1.91]]}}}, "notes": {"on all the methods": ["Charges from +3 to −3 were calculated, in a supercell of 50 atoms whose images lie 11.5 Å apart. There, at one mean-value k-point, away from Γ, VASP relaxed 73 defect structures with PBEsol, and then, with r²SCAN+rVV10, the best at each charge that the defect held. A relaxation stops, often at its first step in the second functional, once it is predicted to gain under 4 meV more in the first or 8 meV in the second (16 after its first step), and that gain is counted. One that runs out of steps may have up to 50 meV left. The size correction (after Kumagai and Oba) uses a static permittivity of 27 to 160 by axis. Across a direct gap of only 0.47 eV that permittivity may be too large, and so the correction too small. It may also be unconverged. Of the structures in PBEsol, 20 began from random distortions, at charges of +3, +2, +1, 0 and −1. Where PBEsol left other forms near the best there, the lowest few were relaxed in r²SCAN+rVV10 too. That stage found no clearly lower state that is counted.", "Only the nearest neighbours are listed, so longer bonds may be left out.", "Every value leaves out spin–orbit coupling, which in r²SCAN+rVV10 narrows the host's gap by 0.35 eV (78%).", "The host was relaxed with its symmetry kept. On a coarser k-mesh that both codes took, VASP's gap with the supercell's PAW files differs from our DFT code's in HSE06 by −0.069 eV (−11.4%), and in DD-RSH-CAM by −0.055 eV (−11.9%). The conduction-band bottom is set by our DFT code's gap, so depths below it from VASP's cells would change by as much against VASP's own.", "DD-RSH-CAM's share of exact exchange comes from the electronic permittivity in r²SCAN, and wasn't made self-consistent. Fitted to the screening in the random-phase approximation on r²SCAN's bands, its inverse range is 1.17 Å⁻¹.", "Spin–orbit coupling closes the host's gap in r²SCAN, or nearly does, and may invert its bands, so that gap's change may understate how far the edges move.", "The search can still miss a lower structure. In 91 settled defects of a random sample, twelve further random starting structures at each charge that they held lowered the least energy at some Fermi level by over 0.1 eV in 11, in r²SCAN's first supercell. The median of those falls was 0.4 eV (17% of the gap), and the largest 1.9 eV. Counting unstable charges too, 27 of 424 states fell by over 0.1 eV. This record's values include no such further random structures.", "To scale any error here, 0.1 eV is 17% of this crystal's gap in HSE06. The tests and other runs of ours that the methods' notes cite mostly used earlier builds of the programs."], "on r²SCAN+rVV10": ["Aligned by the mean electrostatic potential, HSE06's valence-band top lies 0.16 eV below r²SCAN+rVV10's, and its conduction-band bottom 0.01 eV above r²SCAN+rVV10's, whose gap is 0.44 eV with the supercell's settings. Unless it is said below, a deep level stays put while those edges move, so its depth changes by that edge's shift.", "With r²SCAN+rVV10, VASP also relaxed the states that are stable or nearly so in a larger supercell, of 100 atoms whose images lie 15.1 Å apart, and corrected them likewise. That changed their energies by +0.11 eV at +2, +0.10 eV at +1, +0.11 eV at 0 and +0.01 eV at −1. In that cell they and the perfect crystal were last relaxed with four k-points in place of one, which by itself changed their energies by up to 0.04 eV, except that a state with a trapped or a widely spread carrier kept one, and takes that change from a state without it. The results include those changes, while the structures are the first cell's. Any other charge takes the change of the nearest one that was repeated. Counting from the valence-band top, the first cell alone gave (0/−1) at 0.05 eV.", "The level (0/−1) is shallow: no deeper state of its hole was found by a search that began in PBEsol, and a hydrogen-like model with a calculated band mass of 0.17 free-electron masses binds it by under 0.01 eV.", "At a charge of −1, it has 6 Te at 2.67 to 2.80 Å, where Bi had 6 Te at 3.06 to 3.23 Å, and lies 0.3 Å off the site.", "These energies put the crystal 2 meV per atom above its competing phases of other formulas, which is within the functional's error, so it is taken as level with them, which narrows the chemical potentials' range or fixes them.", "Where Ru has a partly filled d or f shell, its levels are less sure, since r²SCAN misplaces such a shell.", "These numbers aren't settled, and are only for information. With the Fermi level at the valence-band top, the formation energy came out at 2.16 eV at a charge of +3.", "With the Fermi level at the valence-band top, the formation energy is 1.92 eV at a charge of +2 and 1.80 eV at +1. By these runs those charges are never stable, and in a larger cell the defect may not keep them.", "The chemical potentials rest on energies at 0 K in r²SCAN+rVV10, by our DFT code, of the elements, the host and any competing phases, each relaxed within its symmetry and searched for lower magnetic states in small cells. Those phases were picked from lists of known and predicted crystals by earlier calculations and learned potentials' estimates, so one may have been missed. Unmeasured cells that seem to be only the host with a little of the guest weren't counted."], "on HSE06": ["Our DFT code then relaxed the perfect cell and five of the defect's structures in HSE06, on the same lattice but without dispersion forces. The perfect cell's atoms moved by up to 0.05 Å, which gained 0.05 eV, and the defect's structures were given the same moves beforehand. The valence-band top and the gap of 0.63 eV are HSE06's by our DFT code for the crystal's own cell, whose atoms were relaxed likewise, but on a k-mesh and with its symmetry kept. That widened the gap by 0.03 eV.", "At each structure's end our DFT code searched for a lower electronic state, with the net spin free. The atoms were held in that search, so it can miss a state that is lower only once they have moved. At a charge of +3 it found a state 0.05 eV lower, with a net moment of 2.0 μB, which isn't counted, since a carrier is in a band or a wide orbital there, which gains too much by exchange with itself in so small a cell. At a charge of +2 it found a state 0.11 eV lower, with a net moment of 1.0 μB, which isn't counted, since a carrier is in a band or a wide orbital there, which gains too much by exchange with itself in so small a cell.", "With r²SCAN+rVV10, VASP also relaxed the states that are stable or nearly so in a larger supercell, of 100 atoms whose images lie 15.1 Å apart, and corrected them likewise. That changed their energies by +0.11 eV at +2, +0.10 eV at +1, +0.11 eV at 0 and +0.01 eV at −1. In that cell they and the perfect crystal were last relaxed with four k-points in place of one, which by itself changed their energies by up to 0.04 eV, except that a state with a trapped or a widely spread carrier kept one, and takes that change from a state without it. HSE06 wasn't run in that cell, and its energies at those charges are given the same changes. Any other charge takes the change of the nearest one that was repeated.", "As the Fermi level rises through the gap, the defect's charge goes from 0 to −1. (0/−1) lies 0.03 eV above the valence-band top and 0.60 eV below the conduction-band bottom. No positive state was found to be stable in the gap (though the crossing (+1/0) lies only 0.05 eV inside the valence band).", "Counting from the valence-band top, the study from r²SCAN+rVV10's energies, in HSE06's gap of 0.60 eV on r²SCAN's structure, has (0/−1) shallow, under 0.01 eV from the valence-band top by a hydrogen-like model.", "At a charge of −1, it has 6 Te at 2.66 to 2.77 Å, where Bi had 6 Te at 3.06 to 3.22 Å, and lies 0.3 Å off the site. At a charge of 0, with one unpaired electron and 51% of the atoms' spin on one Ru, it has 6 Te at 2.67 to 2.76 Å, where Bi had 6 Te at 3.06 to 3.22 Å, and lies 0.3 Å off the site.", "The defect's own relaxation in HSE06 gained 0.06 eV at +3, 0.05 eV at +2, 0.02 eV at +1, 0.03 eV at 0 and 0.02 eV at −1.", "Where Ru has a partly filled d or f shell, its levels are less sure, since its starting structures and spins come from semilocal functionals, and a hybrid too can misplace such a shell."], "on DD-RSH-CAM": ["Our DFT code then relaxed the perfect cell and five of the defect's structures in DD-RSH-CAM, on the same lattice but without dispersion forces. The perfect cell's atoms moved by up to 0.02 Å, which gained 0.00 eV, and the defect's structures were given the same moves beforehand. The valence-band top and the gap of 0.47 eV are DD-RSH-CAM's by our DFT code for the crystal's own cell, whose atoms were relaxed likewise, but on a k-mesh and with its symmetry kept. That widened the gap by 0.01 eV. DD-RSH-CAM's share of exact exchange falls from 100% at short range to 3% at long range, which is the inverse of the crystal's electronic permittivity, and is half way between at 0.4 Å.", "At each structure's end our DFT code searched for a lower electronic state, with the net spin free. The atoms were held in that search, so it can miss a state that is lower only once they have moved. At a charge of +2 it found a state 0.15 eV lower, with a net moment of 1.0 μB, which isn't counted, since a carrier is in a band or a wide orbital there, which gains too much by exchange with itself in so small a cell.", "With r²SCAN+rVV10, VASP also relaxed the states that are stable or nearly so in a larger supercell, of 100 atoms whose images lie 15.1 Å apart, and corrected them likewise. That changed their energies by +0.11 eV at +2, +0.10 eV at +1, +0.11 eV at 0 and +0.01 eV at −1. In that cell they and the perfect crystal were last relaxed with four k-points in place of one, which by itself changed their energies by up to 0.04 eV, except that a state with a trapped or a widely spread carrier kept one, and takes that change from a state without it. DD-RSH-CAM wasn't run in that cell, and its energies at those charges are given the same changes. Any other charge takes the change of the nearest one that was repeated.", "As the Fermi level rises through the gap, the defect's charge goes from 0 to −1. (0/−1) is shallow: no deeper state of its hole was found, and a hydrogen-like model with a calculated band mass of 0.17 free-electron masses binds it by under 0.01 eV. No positive state was found to be stable in the gap (though the crossing (+2/−1) lies only 0.17 eV inside the valence band).", "Counting from the valence-band top, the study from r²SCAN+rVV10's energies, in HSE06's gap of 0.6 eV, has (0/−1) shallow, under 0.01 eV from the valence-band top by a hydrogen-like model.", "At a charge of −1, it has 6 Te at 2.67 to 2.78 Å, where Bi had 6 Te at 3.06 to 3.23 Å, and lies 0.3 Å off the site.", "In DD-RSH-CAM some of the charge is in a band at a charge of +3 and +1, so those are left out.", "The defect's own relaxation in DD-RSH-CAM gained 0.03 eV at +2, 0.02 eV at 0 and 0.02 eV at −1.", "Where Ru has a partly filled d or f shell, its levels are less sure, since its starting structures and spins come from semilocal functionals, and a hybrid too can misplace such a shell.", "A shallow level's depth isn't the hybrid's own, since the model takes the mass and permittivity that the study in r²SCAN used."]}, "run_times": ["HSE06 single point, with a search for lower states, in our DFT code (50 atoms): 285 s on 8 vCPUs (AMD EPYC).", "HSE06 relaxation, with a search for lower states, in our DFT code, 6 runs (50 atoms): 371 to 5,508 s each on 8 vCPUs (AMD EPYC, Intel Xeon).", "HSE06 band edges of the host in our DFT code, 2 runs (10 atoms): 15 to 25 s each on 16 vCPUs (Intel Xeon).", "HSE06 relaxation of the host's own cell in our DFT code (10 atoms): 47 s on 8 vCPUs (AMD EPYC).", "DD-RSH-CAM single point, with a search for lower states, in our DFT code (50 atoms): 1,523 s on 8 vCPUs (Intel Xeon).", "DD-RSH-CAM relaxation, with a search for lower states, in our DFT code, 6 runs (50 atoms): 915 to 4,684 s each on 8 vCPUs (AMD EPYC, Intel Xeon).", "DD-RSH-CAM band edges of the host in our DFT code, 2 runs (10 atoms): 16 to 29 s each on 16 vCPUs (Intel Xeon).", "DD-RSH-CAM relaxation of the host's own cell in our DFT code (10 atoms): 58 s on 8 vCPUs (AMD EPYC).", "HSE06 single point of a reference in our DFT code, 2 runs (2 atoms): 35 to 48 s each on 8 vCPUs (AMD EPYC, Intel Xeon).", "r²SCAN+rVV10 single point, with a search for lower states, in our DFT code, 2 runs (50 atoms): 82 to 110 s each on 8 vCPUs (AMD EPYC, Intel Xeon).", "r²SCAN+rVV10 single point of a reference in our DFT code, 2 runs (2 atoms): 4 to 14 s each on 8 vCPUs (AMD EPYC, Intel Xeon)."]}